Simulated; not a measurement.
{"property": "core-level binding energies and their shifts (XPS)", "surface": "bare Mo(110)", "species": "hexyne (3-hexyne), adsorbed whole. 2 of its C are each bonded to 3 Mo of the surface.", "structure_from": "r²SCAN+rVV10 in our DFT code relaxed it, after a search with a learned potential. It's the lowest structure found in which the adsorbate stays whole, and its reactions, which may lead lower, weren't searched for. In that functional it lies at -4.51 eV from the clean slab and the free adsorbate.", "series": ["Core levels after adsorption of hexyne on the close-packed faces of bare metals, changing the metal", "Core levels after adsorption of hexyne on the metals, nitrides and oxides that meet in selective deposition, changing the surface"], "slab": "The slab was cut from the bulk crystal, with 4 atomic layers. The lowest 2 are held at the bulk's places. Here its cell has 64 Mo, 6 C and 10 H in all, on 1.12 nm², which makes 0.89 of the added species per nm².", "definition": "A binding energy is the energy that takes one electron out of that atom's core shell, with the other electrons relaxed and the nuclei held, as in the main line of an X-ray photoelectron spectrum (XPS). It counts from the Fermi level. For a shift from a gas, the clean face's work function is added. A shift is this line less the other, so that a positive one is a higher binding energy. Its initial-state part is the change in the depth of the shell's Kohn–Sham level without a hole, and its final-state part is the rest, which is negative where the hole is better screened. Satellites, multiplets and vibrations are left out.", "method": "Plane-wave PAW DFT in VASP 6.6.1, in r²SCAN, RPBE and PBEsol, all on that one structure, with a cutoff of 450 eV, real-space projectors, Gaussian smearing of 0.15 eV, a Γ-centred 3×3 mesh, and the Coulomb kernel cut off across the vacuum. The PAW files are Mo_sv, C and H. Each energy is the difference of two self-consistent total energies, with and without the hole (ΔSCF). The hole is spherical and has no spin, and the rest of the core is frozen. The runs have no spin. The electron goes to the Fermi level. Our own classical correction, for a charge and its mirror image with the calculated dipole, takes out the repulsion of the hole's periodic images. Charges are Bader's, from critic2, and count the hole's own. They're only a rough guide to a shift, since a hole makes its atom's basin swell, and the border between two atoms of one element moves easily. So a species' gain of Bader electrons overstates what the hole draws from the slab, most of all where its atom is bonded to the surface. A bond here is a distance within about 0.4 Å of the sum of two covalent radii.", "scale": "The calculation gives only differences, so each functional is made to match one measured line of each element, which no shift depends on: C 1s at 290.84 eV in CH4 gas (as given by Wang and Chong, 2025); Mo 3d5/2 at 227.9 eV from the Fermi level in molybdenum (as given by the X-Ray Data Booklet).", "known_errors": "Our lab check was on faces of metals, clean and with atoms or small molecules. r²SCAN missed 19 measured shifts of the substrate's own top atoms by 0.07 eV on average, or 20% of their mean size (RPBE by 0.06 eV and PBEsol by 0.06 eV), and by 0.1 at most, and had the right sign in 15 of the 15 of 0.2 eV or more. It missed 34 binding energies by 0.20 eV on average, or 0.05% (RPBE by 0.26 eV and PBEsol by 0.27 eV), and by 0.7 at most. In a change of those from one species or surface to another it missed by 0.29 eV, or 23% of the changes' mean size. That met our own marks. It had no case like this one, with such a species on this sort of substrate, so these values' errors may be larger. On the molecules by which we chose the PAW files, r²SCAN's shifts differed on average from those of all-electron PySCF, whose whole core relaxes, by 0.05 eV for C (1%; 10 molecules; 0.03 eV in the final-state part alone) and 0.17 eV for Mo (3%; 4 molecules; 0.04 eV in the final-state part alone). In tests on Al, Cu or Ru, a line moved by 0.02 eV on average and 0.07 at most with the holes twice as far apart, at the same coverage (6 holes, in PBEsol); by 0.01 eV on average and 0.02 at most with a finer k-mesh (6 holes, in PBEsol); by 0.04 eV on average and 0.14 at most with a cutoff of 600 eV and exact projectors (6 holes, in r²SCAN). At the top of a tall species the holes' distance moved one by 0.11 eV. No thicker slab of a metal was tested. No shift of a surface species from a free molecule was checked against measurements, and such a one also has the error of the face's vacuum level. The lines are for this coverage, and include the field of the species in the other cells. In three PBEsol tests outside metals, a quarter of the coverage moved a line by 0.14 to 0.37 eV, or 14 to 27% of the species' change to the vacuum level. A line also depends on its structure: bonds 0.02 Å shorter moved one molecule's Hf 4f by 0.22 eV.", "substrate": {"about": "Its own lines are of a hole in a supercell of 64 atoms of the bulk crystal, at the slab's calculated lattice. The scales' crystals have lattices of their own, so even a pure metal's line can differ a little from the one that sets its scale.", "binding_energy_eV": {"Mo 3d5/2": {"r²SCAN": 227.9, "RPBE": 227.9, "PBEsol": 227.9}}, "clean_face's_work_function_eV": {"r²SCAN": 4.63, "RPBE": 4.45, "PBEsol": 4.74}, "work_function_with_the_species_in_r²SCAN_eV": 3.86}, "lines": [{"line": "C 1s", "atom": "C1", "which_is": "C in hexyne, bonded to 2 C, and to 3 Mo of the surface", "atoms_like_it_with_itself": 2, "bond_lengths_ang": {"C": [1.41, 1.51], "surface Mo": [2.14, 2.31, 2.32]}, "height_over_the_clean_face's_outermost_heavy_atom_ang": 1.6, "binding_energy_eV": {"r²SCAN": 283.84, "RPBE": 283.9, "PBEsol": 284.08}, "shifts": [{"from": "free hexyne's C bonded to 2 C", "eV": {"r²SCAN": -1.33, "RPBE": -1.36, "PBEsol": -1.11}, "initial-state_part_in_r²SCAN_eV": 2.15, "final-state_part_in_r²SCAN_eV": -3.48}], "in_r²SCAN": {"bader_charge_without_and_with_the_hole_e": [-0.65, -1.33], "species'_gain_of_bader_electrons_with_the_hole": 0.92, "correction_for_the_hole's_images_already_included_eV": 0.0}}, {"line": "C 1s", "atom": "C2", "which_is": "C in hexyne, bonded to 2 H and 2 C", "atoms_like_it_with_itself": 2, "bond_lengths_ang": {"H": [1.09, 1.12], "C": [1.51, 1.52]}, "height_over_the_clean_face's_outermost_heavy_atom_ang": 2.8, "binding_energy_eV": {"r²SCAN": 284.88, "RPBE": 284.88, "PBEsol": 284.88}, "shifts": [{"from": "free hexyne's C bonded to 2 H and 2 C", "eV": {"r²SCAN": -1.77, "RPBE": -1.87, "PBEsol": -1.67}, "initial-state_part_in_r²SCAN_eV": 1.02, "final-state_part_in_r²SCAN_eV": -2.79}], "in_r²SCAN": {"bader_charge_without_and_with_the_hole_e": [0.05, -1.07], "species'_gain_of_bader_electrons_with_the_hole": 0.61, "correction_for_the_hole's_images_already_included_eV": -0.03}}, {"line": "C 1s", "atom": "C3", "which_is": "C in hexyne, bonded to 3 H and C", "atoms_like_it_with_itself": 2, "bond_lengths_ang": {"H": [1.09, 1.09, 1.09], "C": [1.52]}, "height_over_the_clean_face's_outermost_heavy_atom_ang": 3.7, "binding_energy_eV": {"r²SCAN": 284.86, "RPBE": 284.88, "PBEsol": 284.81}, "shifts": [{"from": "free hexyne's C bonded to 3 H and C", "eV": {"r²SCAN": -1.09, "RPBE": -1.22, "PBEsol": -1.06}, "initial-state_part_in_r²SCAN_eV": 0.94, "final-state_part_in_r²SCAN_eV": -2.03}], "in_r²SCAN": {"bader_charge_without_and_with_the_hole_e": [-0.01, -1.08], "species'_gain_of_bader_electrons_with_the_hole": 0.51, "correction_for_the_hole's_images_already_included_eV": -0.09}}, {"line": "Mo 3d5/2", "atom": "Mo4", "which_is": "surface Mo bonded to 10 Mo, and to 2 C of the species", "atoms_like_it_with_itself": 2, "bond_lengths_ang": {"Mo": "2.70 to 3.19", "species C": [2.31, 2.32]}, "height_over_the_clean_face's_outermost_heavy_atom_ang": 0.0, "binding_energy_eV": {"r²SCAN": 227.85, "RPBE": 227.83, "PBEsol": 227.84}, "shifts": [{"from": "the substrate's own line", "eV": {"r²SCAN": -0.04, "RPBE": -0.06, "PBEsol": -0.06}, "initial-state_part_in_r²SCAN_eV": 0.09, "final-state_part_in_r²SCAN_eV": -0.13}], "in_r²SCAN": {"bader_charge_without_and_with_the_hole_e": [0.28, -0.17], "correction_for_the_hole's_images_already_included_eV": 0.0}}, {"line": "Mo 3d5/2", "atom": "Mo5", "which_is": "surface Mo bonded to 10 Mo, and to C of the species", "atoms_like_it_with_itself": 2, "bond_lengths_ang": {"Mo": "2.71 to 3.15", "species C": [2.14]}, "height_over_the_clean_face's_outermost_heavy_atom_ang": 0.1, "binding_energy_eV": {"r²SCAN": 227.86, "RPBE": 227.84, "PBEsol": 227.84}, "shifts": [{"from": "the substrate's own line", "eV": {"r²SCAN": -0.03, "RPBE": -0.06, "PBEsol": -0.06}, "initial-state_part_in_r²SCAN_eV": 0.05, "final-state_part_in_r²SCAN_eV": -0.08}], "in_r²SCAN": {"bader_charge_without_and_with_the_hole_e": [0.29, -0.17], "correction_for_the_hole's_images_already_included_eV": 0.0}}], "agreement_of_the_functionals": {"shifts_whose_sign_they_agree_on": 3, "shifts_whose_sign_they_disagree_on": 0, "other_shifts_within_0.1_eV_of_zero_in_one_or_more": 2, "their_mean_span": "0.13 eV, or 16% of the shifts' mean size"}, "clean_face's_top_atoms'_binding_energies_in_r²SCAN_eV": ["Mo bonded to 10 Mo, 0.0 Å deep: 227.71", "Mo bonded to 14 Mo, 2.1 Å deep: 228.03"], "structure": {"about": "In Å, with z along the outward normal. The atoms with lines are numbered, and the rest of the species and the slab's nearest atoms follow.", "cell_ang": [[10.891, 0.0, 0.0], [-3.63, 10.268, 0.0], [0.0, 0.0, 22.0]], "atoms": ["C1 0.00 0.00 0.00", "C2 -1.90 1.36 1.19", "C3 -1.08 2.27 2.10", "Mo4 0.35 1.71 -1.52", "Mo5 1.25 -0.89 -1.49", "C -1.15 0.81 0.00", "C 0.76 -0.55 1.19", "C -0.05 -1.46 2.10", "H -0.29 1.72 2.60", "H -1.71 2.73 2.86", "H -0.62 3.07 1.51", "H -2.78 1.94 0.82", "H -2.36 0.53 1.75", "H 1.63 -1.14 0.81", "H 1.22 0.28 1.74", "H -0.84 -0.90 2.61", "H 0.59 -1.92 2.86", "H -0.53 -2.25 1.52", "Mo -2.41 1.70 -1.49", "Mo -1.50 -0.90 -1.52", "Mo -0.58 0.40 -3.69", "Mo 0.32 -2.16 -3.69", "Mo 2.14 0.41 -3.69", "Mo 1.25 2.99 -3.72", "Mo -0.59 4.26 -1.57", "Mo 2.15 -3.46 -1.58", "Mo 3.97 -0.88 -1.58", "Mo 3.06 1.69 -1.57", "Mo 2.13 4.23 -1.57", "Mo -1.48 2.97 -3.69", "Mo 3.05 -2.17 -3.71", "Mo -0.57 -3.46 -1.57", "Mo 5.76 1.68 -1.58", "Mo 0.33 -6.00 -1.58"]}, "run_times": ["the ground state of a slab in VASP, in PBEsol and then RPBE and then r²SCAN (80 atoms): 2,279 s on 16 vCPUs (AMD EPYC).", "a core hole of a slab in VASP, in PBEsol and then RPBE and then r²SCAN, 5 runs (80 atoms): 3,197 to 4,130 s each on 16 vCPUs (AMD EPYC)."]}